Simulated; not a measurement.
{"formula": "Sr2Ca2Zn3Si5", "space_group": "P-6m2", "property": "plasma frequency and Fermi velocity", "method": {"name": "r²SCAN", "program": "The DFT code and BoltzTraP2 26.3.1", "known_error": "In our tests on 28 metals, its plasma frequencies missed the measured ones by 13% in the median and were mostly too high, most of all in the magnets Fe and FeSn, at 1.7 and 2.6 times the measured."}, "notes": ["BoltzTraP2 interpolated the bands from 480 irreducible k-points. The sums over the Fermi surface are at 300 K, without spin–orbit coupling. The plasma frequency is Drude's, unscreened. All electrons are taken to have one mean free path λ, which isn't calculated. Correlations that make electrons heavier are left out."], "structure": {"cell": {"a": 4.187, "c": 17.548}, "sites": [["Sr", "2g", 0, 0, 0.3673], ["Ca", "2g", 0, 0, 0.1189], ["Zn", "1c", "1/3", "2/3", 0], ["Zn", "2i", "2/3", "1/3", 0.2375], ["Si", "1d", "1/3", "2/3", 0.5], ["Si", "1e", "2/3", "1/3", 0], ["Si", "1f", "2/3", "1/3", 0.5], ["Si", "2h", "1/3", "2/3", 0.2366]], "relaxed_in": "r²SCAN", "starting_structure": "a calculated one, made by putting other elements into a structure from the Materials Project or the Crystallography Open Database and relaxing it with the learned potential PET-OMat"}, "values": {"plasma_frequency_eV": 3.32, "rms_fermi_velocity_1e5_m_per_s": 6.82, "resistivity_times_mean_free_path_1e-16_ohm_m2": 33.2, "lowest_plasma_frequency_eV": 0.21, "highest_plasma_frequency_eV": 4.06, "resistivity_times_mean_free_path_along_best_axis_1e-16_ohm_m2": 22.2, "resistivity_times_mean_free_path_along_worst_axis_1e-16_ohm_m2": null}, "ground_state": {"method": "r²SCAN", "program": "dft", "energy_above_hull_meV_per_atom": 34, "magnetic_order": "none"}, "notes_on_the_results": {"notes": ["The plasma frequency is 4.06 eV in the ab plane and 0.21 along c, with a root mean square of 3.32. On their own k-mesh, these sums have 0.20 states per eV and atom at the Fermi level.", "The resistivity times λ is 22.2 × 10⁻¹⁶ Ω m² in the ab plane and 7800 along c, with a harmonic mean of 33.2. A product of over 999 isn't given as a value, since it is only rough, and the k-mesh's noise can make it far too low."]}, "run_times": {"this_property": ["r²SCAN single point with band energies (12 atoms, 300 k-points, bands at 32 k-points): 23 s on 4 vCPUs (AMD EPYC).", "r²SCAN single point with band energies, 6 runs (12 atoms, 300 k-points): from 12 s (bands at 208 k-points) to 31 s (bands at 480 k-points) on 16 vCPUs (AMD EPYC), summing to 2.2 min.", "BoltzTraP2, band interpolation and Boltzmann transport, 4 runs (12 atoms, 9 bands): from 5 s (32 irreducible k-points) to 8 s (480 irreducible k-points) on 4 vCPUs (AMD EPYC), summing to 25 s.", "Together these used 38 vCPU-minutes."]}}